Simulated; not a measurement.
{"formula": "Ca5Pt2Au2", "space_group": "Cmce", "property": "orbital make-up of the electronic states", "method": {"name": "r²SCAN, with Löwdin's projections of the states", "program": "our DFT code", "known_error": "In our tests on 61 crystals, our DFT code and VASP agreed within 0.05 eV on a centre and 1 point on a share nine times in ten, but another choice of orbitals often changes a share by 10 to 60% of itself, and typically moves a centre by 0.1 eV, or by 0.3 for an early metal's d and 0.7 for a metal's p."}, "notes": ["Our DFT code projects the states on free atoms' orbitals, made orthogonal by Löwdin's method, and our own script averages over energy, so counts and shares are approximate.", "A shell's centre is the mean energy of the middle 80% of its filled states, over all its element's atoms, and its marks are the means around their 10% and 90% points. Its count includes its share of the bonds, so a formally empty shell has one too.", "Energies are from the Fermi level, and states are counted down to −12 eV. A shell may have gaps between its marks, so its centre is a mean and needn't be a level. Weight in a distant band can pull a mark far out, and the centre too.", "Densities of states are of both spins, and are converged to about 5%, except beside narrow peaks and in dips. Those at the Fermi level are averaged over about 0.1 eV, so beside a steep edge they take in its tail.", "The empty d shell of Ca is projected on for the shares, and not for the counts.", "The d shell of Ca is wide enough to take in part of the neighbours' states, so its weight at the Fermi level can be too high.", "These states are calculated without spin–orbit coupling, which would split Au 5d and Pt 5d."], "caution": "Some of these results are doubtful; see the notes after them.", "values": {"filled_shells": {"Pt 5d": {"electrons_per_atom": 9.5, "centre_eV": -2.94, "lower_mark_eV": -3.8, "upper_mark_eV": -2.0}, "Au 5d": {"electrons_per_atom": 9.9, "centre_eV": -4.79, "lower_mark_eV": -5.0, "upper_mark_eV": -4.4}}, "states_at_the_fermi_level_per_eV_per_atom": 0.47, "mean_states_per_eV_per_atom_in_ranges_from_the_fermi_level": {"−1.5 to 0 eV": 0.33, "−0.3 to 0 eV": 0.36, "0 to 0.3 eV": 0.49, "0 to 1.5 eV": 0.6}, "shares_at_the_fermi_level_percent": {"Ca 3d": 43, "Pt 5d": 6, "Au 5d": 1, "the rest": 50}, "states_at_the_fermi_level_per_eV_per_atom_of_its_element": {"Ca 3d": 0.36, "Pt 5d": 0.13, "Au 5d": 0.025}}, "structure": {"cell": {"a": 15.164, "b": 7.698, "c": 7.736}, "sites": [["Ca", "4a", 0, 0, 0], ["Ca", "16g", 0.1315, 0.1712, 0.3322], ["Pt", "8f", 0, 0.1257, 0.6262], ["Au", "8d", 0.2049, 0, 0]], "relaxed_in": "r²SCAN", "starting_structure": "a calculated one from the Alexandria database"}, "ground_state": {"method": "r²SCAN", "program": "our DFT code", "energy_above_hull_meV_per_atom": 18, "magnetic_order": "none"}, "notes_on_the_results": {"notes": ["Within 1.5 eV of the Fermi level the density of states, per eV and atom and averaged over about 0.1 eV, is highest (1.05) at the upper end of that range. Within 1.5 eV of the Fermi level it is lowest (0.096) at −1.30 eV.", "The rest of the states lies in shells that aren't named, such as most elements' outer s, or in no orbital, as between the atoms. At the Fermi level it is so large that the named shells are a poor description. Most metals' empty p shells aren't projected on, so their neighbours' counts and shares take in part of that weight."]}, "run_times": {"this_property": ["Our DFT code, r²SCAN single point with density of states, 2 runs (18 atoms, 5×5×5 k-mesh, 900-point k-mesh for the density of states): 61 to 72 s each on 16 vCPUs.", "Of these, the runs added for the analysis of the shells (methods run: r²SCAN) used 19 vCPU-minutes.", "Of these, the runs added for the analysis of the Fermi level (methods run: r²SCAN) used 16 vCPU-minutes.", "A calculation may also rest on runs that weren't added for it."]}}